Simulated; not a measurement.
{"formula": "La3NbO7", "space_group": "C222_1", "property": "electronic permittivity and Born charges", "method": {"name": "HSE06 perturbation theory, with the ions held, on the structure from r²SCAN", "program": "dft", "known_error": "In our tests of HSE06 on 19 crystals without moments, the electronic permittivity was typically 2% from the measured one, and at worst 35% too low."}, "notes": ["Those differ slightly, which adds to the error of any difference between the runs, and can by itself fail a check.", "The indices and the reflectance, at normal incidence, hold well below the gap and above the vibrations, and the polarisability is by Clausius and Mossotti's relation. A single permittivity is a mean over directions, and the single index and the reflectance follow from the mean electronic permittivity. The principal indices are listed lowest first, and the birefringence is their spread.", "Tensors have x along a and y in the plane of a and b, and a Born tensor is that of the atom at its site's listed position, with a row for each direction of the field. An element's sites are numbered in the structure's order.", "The remaining notes are on the crystal's structure and ground state.", "In a wide-gap oxide of Ti, V, Nb, Ta, Mo or W, the gap in r²SCAN is typically 0 to 15% below the measured edge of absorption, by our tests."], "caution": "Some of these results are doubtful; see the notes after them.", "structure": {"cell": {"a": 7.774, "b": 11.052, "c": 7.824}, "sites": [["La", "4a", 0.0198, 0, 0], ["La", "8c", 0.2339, 0.2672, 0.7556], ["Nb", "4a", 0.5009, 0, 0], ["O", "4b", 0, 0.1285, 0.25], ["O", "4b", 0, 0.552, 0.25], ["O", "4b", 0, 0.8655, 0.25], ["O", "8c", 0.1779, 0.3772, 0.0333], ["O", "8c", 0.1963, 0.38, 0.478]], "relaxed_in": "r²SCAN", "starting_structure": "a calculated one from the Alexandria database"}, "values": {"electronic_permittivity": 4.28, "refractive_index": 2.07, "principal_refractive_indices": [2.055, 2.071, 2.078], "birefringence": 0.022, "reflectance_below_the_gap": 0.121, "electronic_polarisability_Å3_per_formula_unit": 20.9, "electronic_permittivity_tensor": [[4.29, 0, 0], [0, 4.32, 0], [0, 0, 4.22]], "born_charges_e": [{"site": "La1", "mean": 4.07, "tensor": [[3.96, 0, 0], [0, 3.65, -0.03], [0, 0.02, 4.59]]}, {"site": "La2", "mean": 4.23, "tensor": [[4.08, 0.02, -0.17], [0.29, 4.65, -0.01], [-0.05, -0.08, 3.96]]}, {"site": "Nb", "mean": 7.13, "tensor": [[7.38, 0, 0], [0, 6.85, 0.39], [0, 1.18, 7.15]]}, {"site": "O1", "mean": -2.76, "tensor": [[-3.09, 0, 0.13], [0, -2.57, 0], [0.1, 0, -2.63]]}, {"site": "O2", "mean": -2.92, "tensor": [[-1.55, 0, 0.03], [0, -1.97, 0], [0, 0, -5.25]]}, {"site": "O3", "mean": -2.79, "tensor": [[-2.92, 0, 0.18], [0, -2.96, 0], [0.12, 0, -2.5]]}, {"site": "O4", "mean": -2.78, "tensor": [[-2.87, 1.46, -0.24], [1.43, -3.15, 0.26], [-0.28, 0.28, -2.31]]}, {"site": "O5", "mean": -2.81, "tensor": [[-3.1, 1.06, 0.14], [1.05, -3.0, -0.16], [0.25, -0.27, -2.33]]}]}, "ground_state": {"method": "r²SCAN", "program": "dft", "energy_above_hull_meV_per_atom": 8, "magnetic_order": "none"}, "notes_on_the_results": {"notes": ["The field's k-mesh was a little too coarse. So HSE06's response is corrected by two thirds of the change that r²SCAN shows from that mesh to a converged one, since HSE06's electronic permittivity changed by about that share in our tests. Uncorrected, the mean electronic permittivity is 4.21.", "The structure's stability wasn't tested in HSE06. In r²SCAN a vibration at Γ is imaginary, at 64i cm⁻¹.", "The remaining notes are on the crystal's structure and ground state.", "The crystal lies 8 meV per atom above another structure of this formula, a measured one (COD 1001651) in space group Pnma."]}, "run_times": {"this_property": ["HSE06 single point (22 atoms, 8 k-points): 20 s on 16 vCPUs (AMD EPYC).", "HSE06 DFPT permittivity and Born charges with their ground state (22 atoms, 8 k-points): 11 min on 16 vCPUs (AMD EPYC).", "r²SCAN DFPT permittivity and Born charges with their ground state (22 atoms, 8 k-points): 2.3 min on 4 vCPUs (AMD EPYC).", "r²SCAN DFPT permittivity and Born charges with their ground state (22 atoms, 36 k-points, further k-points of its own for the field's response): 33 s on 16 vCPUs (AMD EPYC).", "Together these used 3.2 vCPU-hours."]}}